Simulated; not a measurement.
{"formula": "Ba4CoTi2O10", "space_group": "Cmce", "property": "band gap and magnetic moments under pressure", "method": {"name": "r²SCAN+U (U = 2.3 eV on Co and 1.4 eV on Ti), from cells of slightly less and more volume with the shape and atoms relaxed, at 0 K", "program": "dft", "known_error": "In our tests of r²SCAN on nine mostly stiff crystals without moments, the gap's dE/d ln V was on average 1.0 eV from the measured one and its dE/dP 7 meV per GPa, though a soft crystal's error per GPa can be many times that, and those tests say nothing of a magnet's slopes."}, "notes": ["The remaining notes are on the crystal's structure and ground state.", "In our tests on oxides, the gap in r²SCAN with a U missed measured ones by 0.5 eV on average, and was about as often too wide as too narrow.", "r²SCAN+U can choose the wrong magnetic order, or give one to a crystal that really has none."], "caution": "Some of these results are doubtful; see the notes after them.", "values": {"gap_slope_with_pressure_meV_per_GPa": -21.5, "gap_slope_with_log_volume_eV": 2.24, "least_direct_gap_slope_with_log_volume_eV": 2.26, "log_moment_slope_with_log_volume": 0.77, "hydrostatic_bulk_modulus_GPa": 104}, "structure": {"cell": {"a": 5.768, "b": 13.309, "c": 12.911}, "sites": [["Ba", "8f", 0, 0.0343, 0.362], ["Ba", "8f", 0, 0.2373, 0.0996], ["Co", "4a", 0, 0, 0], ["Ti", "8f", 0, 0.1309, 0.8477], ["O", "8e", 0.25, 0.3798, 0.25], ["O", "8f", 0, 0.0352, 0.1413], ["O", "8f", 0, 0.2342, 0.3621], ["O", "16g", 0.2207, 0.1011, 0.9654]], "relaxed_in": "r²SCAN+U (U = 2.3 eV on Co and 1.4 eV on Ti)", "starting_structure": "a guess, made by putting other elements into another crystal's structure, and relaxing or resizing it with learned potentials"}, "ground_state": {"method": "r²SCAN+U", "program": "dft", "energy_above_hull_meV_per_atom": 0, "band_gap_eV": 1.92, "magnetic_order": "ferromagnetic", "kind_of_order_is_decided_in_this_method": false}, "notes_on_the_results": {"notes": ["With 2% less and more volume (steps of 0.02 in ln V), and the shape and atoms relaxed, in the same magnetic order, the pressure changes by +2.19 and −1.98 GPa, which is a bulk modulus of 104 GPa. Each 1% of volume changes a by 0.28%, b by 0.28% and c by 0.44%.", "The r²SCAN+U gap changes by −46 meV when squeezed and by +43 meV when stretched, so dE/d ln V is 2.24 eV and dE/dP is −21.5 meV per GPa.", "The least direct gap changes by −49 meV when squeezed and by +41 meV when stretched, so its dE/d ln V is 2.26 eV and its dE/dP is −21.7 meV per GPa.", "The integral of the spin density's size, which is 0.09 μB per atom, changes by −1.50% when squeezed and by +1.57% when stretched, so d ln m/d ln V is 0.77. The net moment doesn't change.", "Its elastic constants didn't settle whether the structure is mechanically stable, and these results are for it with its symmetry kept.", "The remaining notes are on the crystal's structure and ground state.", "The magnetic order is undecided, since the lowest states are too close to rank with confidence.", "The gap depends on the order: in r²SCAN+U and on the same k-points, another state, with opposed spins and no net moment, has a gap that is 0.07 eV wider."]}, "run_times": {"this_property": ["r²SCAN+U relaxation in a fixed cell, 6 runs (34 atoms, 80 k-points, spin-polarised): from 53 s (3 steps) to 2.6 min (6 steps) on 16 vCPUs, summing to 9.9 min.", "r²SCAN+U single point with band energies, 3 runs (34 atoms, 80 k-points, bands at 22 k-points, spin-polarised): 32 to 62 s each on 16 vCPUs, summing to 2.2 min.", "Together these used 3.2 vCPU-hours."]}}